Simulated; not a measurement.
{"formula": "Sr2Zn3As2O2", "space_group": "I4/mmm", "property": "effective masses", "method": {"name": "r²SCAN without spin–orbit coupling or phonons, as the bare bands' conductivity masses, averaged over each edge's carriers at 300 K", "program": "The DFT code and BoltzTraP2 26.3.1", "known_error": "In our tests against HSE06 with spin–orbit coupling, r²SCAN's mean masses were 8% off for the electrons of 12 semiconductors and 13% off for the holes of nine, which were mostly too light."}, "notes": ["A carrier's mass is the harmonic mean over directions.", "The distance to the next band is the least at one k-point, among the states within 0.1 eV of the edge.", "Coordinates of k are in the reciprocal axes of the conventional cell.", "The remaining notes are on the crystal's structure and ground state.", "The gap of an oxide of Zn, Cd, In or tetravalent Sn in r²SCAN is often half the real one."], "structure": {"cell": {"a": 4.081, "c": 18.977}, "sites": [["Sr", "4e", 0, 0, 0.4153], ["Zn", "2a", 0, 0, 0], ["Zn", "4d", 0, 0.5, 0.25], ["As", "4e", 0, 0, 0.1693], ["O", "4c", 0, 0.5, 0]], "relaxed_in": "r²SCAN", "starting_structure": "a calculated one from the Materials Project"}, "values": {"electron_mass_mₑ": 0.25, "electron_masses_by_direction_mₑ": {"in the ab plane": 0.17, "along c": 1.7}, "electron_density_of_states_mass_mₑ": 0.35, "effective_density_of_conduction_states_at_300_K_per_cm3": 5.2e+18, "conduction_bottom_at": "zone-boundary point k = (0, 0, 1)", "distance_to_the_next_conduction_band_eV": 0.29, "hole_mass_mₑ": 0.47, "hole_masses_by_direction_mₑ": {"in the ab plane": 0.32, "along c": 8.6}, "hole_density_of_states_mass_mₑ": 2.3, "effective_density_of_valence_states_at_300_K_per_cm3": 8.5e+19, "valence_top_at": "Γ", "distance_to_the_next_valence_band_eV": 0.0}, "ground_state": {"method": "r²SCAN", "program": "dft", "energy_above_hull_meV_per_atom": 0, "magnetic_order": "none"}, "notes_on_the_results": {"notes": ["Two bands meet at the valence top."]}, "run_times": {"this_property": ["r²SCAN single point with band energies, 3 runs (9 atoms, 64 k-points): from 6 s (bands at 1 k-point) to 18 s (bands at 136 k-points) on 4 vCPUs (AMD EPYC), summing to 34 s.", "r²SCAN single point with band energies, 4 runs (9 atoms, 64 k-points): from 8 s (bands at 250 k-points) to 13 s (bands at 320 k-points) on 16 vCPUs (AMD EPYC), summing to 43 s.", "BoltzTraP2, band interpolation and Boltzmann transport (9 atoms, 4 bands, 666 irreducible k-points): 26 s on 4 vCPUs (Intel Xeon).", "Together these used 15 vCPU-minutes."]}}